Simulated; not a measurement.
{"material": "amorphous SiO₂/largely crystalline HfO₂ with an oxide layer of 50% Mg and 50% Y", "family": "dipole layers between amorphous silica and largely crystalline hafnia", "design": {"dopant": "Mg", "codopant": "Y", "share": 50}, "added_cations_1e14_per_cm2": {"Mg": 3.63, "Y": 3.63}, "method": "Learned potentials made this structure. NEP89 quenched the two films, and PET-MAD relaxed them, and then, with every mass set to 25 u, melted the middle of the stack at 5000 K, held it at 3200 K for 4.5 ps, cooled it to 1400 K in 9 ps and then to 100 K, and relaxed it. r²SCAN at 500 eV (PAW, Γ point, dipole correction) then relaxed it for up to 12 steps, towards 0.12 eV/Å. Atoms tagged 0 stayed where the potentials put them, and those tagged 2 moved as one body. The undoped stacks' and crystalline oxides' values were calculated beforehand in the DFT code, with the same PAW files. A threshold shift is the vacuum step of a blank, which is the same stack with a layer of HfO₂, less this stack's.", "check_against_measurements": "This method missed its check: for six elements, differences between mean shifts were 0.32 V off, where 0.25 was allowed and predicting no change gives 0.44. That supports a large change's direction, and not its size. The other quantities are unchecked. Measured with Y alone, in other stacks: −0.14 V for 0.1 nm of its oxide, and −0.22 V for 0.7 nm (Zheng et al., IEEE Transactions on Electron Devices, 2022).", "limits": "There is no silicon channel, gate metal or fixed charge, and the layer was put at the interface by hand. The potentials have no explicit long-range electrostatics. PET-MAD's energies favour large dipoles more than r²SCAN's do, so it probably exaggerates differences between layers. The slab's free faces can set its gap. The melt's height is fixed by an assumed volume for each oxide, which the added thickness mostly repeats.", "note": "This is one small glass. Its step scatters from glass to glass by 0.6 to 1.2 V, depending on the layer, so only the mean of many is a prediction. A state's shares are as the DFT code divides it among the atoms, and another division would give other shares.", "zero_of_the_shifts": "The blank only adds HfO₂ to HfO₂, which should shift nothing, yet its vacuum step lies 0.26 ± 0.05 V from that of the stack with no layer, for an unknown cause. So the zero of these shifts is unsure by about that much, and those from the blank were mostly more negative than the measured ones.", "threshold_shift_of_all_cells_V": {"mean": -0.422, "standard_error": 0.072, "cells": 128, "mean_from_the_stack_with_no_layer": -0.158}, "r2SCAN": {"vacuum_step_hafnia_less_silica_eV": -0.838, "slab_gap_eV": 4.236, "highest_filled_state_shares": {"O": 0.94, "Si": 0.0, "Hf": 0.06, "Mg": 0.0, "Y": 0.0}, "lowest_empty_state_shares": {"O": 0.62, "Si": 0.11, "Hf": 0.07, "Mg": 0.14, "Y": 0.06}, "threshold_shift_V": -0.253, "largest_force_left_eV_per_angstrom": 0.189, "dopants": {"Mg": {"effective_coordination_number": 3.84, "oxygen_bond_angstrom": 2.005, "share_of_its_oxygens_on_Si": 0.56, "share_of_its_oxygens_on_Hf": 0.44}, "Y": {"effective_coordination_number": 4.66, "oxygen_bond_angstrom": 2.215, "share_of_its_oxygens_on_Si": 0.52, "share_of_its_oxygens_on_Hf": 0.48}}, "Si_O_Si_bridges": 42, "oxygens_on_one_Si": 12, "O_O_bonds": 0}, "structure_from_the_learned_potentials": {"cell_angstrom": [10.5, 10.5, 29.0], "elements": "O O O Si O O Si Si O O O O O O Si O O Si Si O O O Si O O Si Si Si Si O O O Si Si O O O O O O O O O Si O Si O O O O O O Si Si Si O Si O Si O Si O O Si O Si Si O O O O O O O Hf Hf O O O Hf O O O Hf O Hf Hf O O O O Hf O Hf O O Hf O Hf O Hf O O Hf O Hf O O O O O O Hf O O O O Hf Hf Hf O O O O O Hf O Hf O O O Hf Hf Hf O O Hf O Hf O O O O O O Mg Y O O O O Mg O Y O Mg Y O O Y O Mg", "tags": "010101000100110001111001111100000010100001110011001100111000000011110011212111122111122221111111211112222122122221112211222111121211211221221121111111111111111111", "positions_angstrom": [[1.491, 1.993, 8.924], [6.617, 1.404, 14.952], [9.067, 2.102, 5.418], [3.789, 4.15, 13.144], [9.126, 8.83, 7.576], [2.541, 6.936, 10.149], [10.117, 4.784, 8.3], [3.852, 3.66, 6.587], [1.049, 8.034, 7.643], [5.906, 7.141, 13.236], [8.272, 7.332, 5.576], [5.706, 0.946, 8.145], [7.365, 2.134, 9.904], [0.415, 10.085, 9.146], [5.2, 6.271, 7.202], [8.322, 10.027, 5.381], [3.523, 3.583, 8.147], [0.709, 0.959, 9.92], [5.231, 2.222, 14.827], [9.249, 6.328, 11.92], [8.366, 8.788, 11.856], [2.605, 4.09, 5.675], [10.39, 8.672, 8.578], [1.35, 0.504, 11.407], [7.334, 5.41, 10.432], [8.519, 2.173, 11.043], [7.334, 10.018, 11.538], [8.771, 5.054, 10.99], [1.323, 4.971, 6.05], [8.034, 4.657, 5.772], [4.728, 7.453, 6.196], [4.507, 6.543, 8.649], [7.152, 0.854, 8.896], [3.943, 8.838, 6.492], [4.685, 8.281, 10.555], [4.949, 4.838, 6.498], [9.936, 4.784, 9.882], [9.481, 3.463, 7.596], [6.614, 1.457, 5.7], [8.233, 0.871, 7.677], [0.058, 4.29, 5.31], [7.234, 10.093, 9.919], [4.019, 1.117, 14.736], [3.732, 7.803, 9.352], [1.112, 4.947, 7.678], [1.286, 8.006, 6.03], [9.866, 1.725, 10.324], [3.668, 2.112, 10.422], [4.82, 10.1, 6.065], [6.773, 6.34, 7.463], [8.672, 3.594, 11.796], [9.779, 7.778, 9.773], [9.26, 3.594, 5.979], [5.319, 1.043, 6.555], [2.756, 2.974, 9.425], [2.114, 4.265, 10.169], [1.279, 9.672, 12.51], [9.29, 6.03, 7.661], [9.034, 8.709, 5.951], [0.013, 8.662, 5.302], [8.076, 6.075, 6.579], [2.578, 8.879, 5.642], [1.52, 6.485, 5.553], [8.101, 0.973, 6.054], [6.032, 10.074, 12.455], [2.376, 5.569, 11.077], [9.627, 7.818, 11.38], [0.557, 8.406, 11.82], [3.565, 8.89, 8.071], [4.25, 2.17, 6.159], [2.88, 9.605, 12.75], [8.161, 0.926, 12.109], [6.929, 5.531, 22.992], [9.093, 7.282, 15.332], [4.217, 5.768, 23.092], [4.747, 9.247, 19.23], [0.358, 9.901, 13.81], [1.366, 10.428, 16.216], [5.74, 6.178, 16.209], [4.333, 1.865, 23.131], [8.241, 0.416, 23.134], [1.433, 5.693, 12.327], [5.414, 4.505, 18.707], [9.108, 5.939, 19.374], [0.638, 4.402, 15.698], [6.998, 7.458, 22.305], [1.434, 3.724, 21.522], [5.295, 7.481, 23.524], [0.014, 3.648, 23.111], [5.117, 3.304, 15.98], [1.324, 0.086, 19.592], [10.374, 8.942, 15.594], [7.82, 4.129, 20.118], [8.926, 9.08, 19.214], [8.237, 1.532, 20.768], [7.179, 2.451, 17.676], [9.591, 9.238, 22.927], [2.324, 4.132, 19.677], [3.974, 5.68, 19.344], [2.866, 5.691, 17.595], [8.579, 2.589, 19.013], [8.057, 8.216, 23.698], [8.344, 6.341, 21.16], [9.207, 5.268, 22.685], [5.724, 2.114, 21.698], [0.691, 0.821, 17.944], [2.747, 2.274, 22.049], [4.927, 5.555, 21.277], [5.001, 7.358, 19.087], [2.362, 5.18, 22.528], [3.011, 0.157, 23.291], [8.516, 9.172, 21.216], [6.419, 4.036, 21.543], [4.076, 8.753, 15.096], [3.562, 9.811, 20.887], [10.429, 2.847, 18.279], [10.29, 6.928, 23.171], [4.206, 9.095, 22.761], [9.542, 5.511, 16.186], [3.388, 10.195, 16.217], [4.664, 3.815, 23.606], [5.525, 0.176, 23.251], [8.052, 3.455, 22.59], [3.037, 8.808, 17.871], [0.23, 5.749, 18.03], [1.598, 3.952, 17.73], [8.644, 10.098, 15.641], [9.418, 1.96, 22.468], [4.934, 10.457, 17.474], [0.239, 0.51, 23.078], [5.041, 3.07, 13.343], [6.439, 4.442, 16.97], [6.861, 0.275, 21.625], [1.372, 7.576, 18.243], [2.224, 2.112, 17.442], [2.91, 7.508, 22.987], [1.72, 0.378, 21.558], [10.377, 7.641, 19.812], [1.326, 6.985, 21.78], [5.831, 8.929, 21.358], [0.352, 2.049, 21.024], [0.028, 5.226, 21.042], [0.868, 8.954, 21.894], [6.763, 10.029, 19.291], [10.418, 9.047, 17.722], [1.403, 4.591, 13.915], [3.502, 1.262, 12.333], [7.885, 4.827, 15.326], [1.299, 7.497, 16.113], [3.961, 5.115, 11.767], [8.425, 4.776, 17.795], [8.044, 0.516, 14.082], [8.1, 7.462, 18.549], [5.715, 6.468, 11.25], [2.376, 6.948, 20.016], [7.072, 6.585, 14.753], [7.077, 0.417, 17.086], [3.377, 5.124, 14.352], [9.078, 0.583, 18.361], [3.678, 6.72, 15.813], [2.517, 3.14, 12.992], [4.716, 8.774, 13.202]]}, "structure_after_r2SCAN": {"cell_angstrom": [10.5, 10.5, 29.0], "elements": "O O O Si O O Si Si O O O O O O Si O O Si Si O O O Si O O Si Si Si Si O O O Si Si O O O O O O O O O Si O Si O O O O O O Si Si Si O Si O Si O Si O O Si O Si Si O O O O O O O Hf Hf O O O Hf O O O Hf O Hf Hf O O O O Hf O Hf O O Hf O Hf O Hf O O Hf O Hf O O O O O O Hf O O O O Hf Hf Hf O O O O O Hf O Hf O O O Hf Hf Hf O O Hf O Hf O O O O O O Mg Y O O O O Mg O Y O Mg Y O O Y O Mg", "tags": "010101000100110001111001111100000010100001110011001100111000000011110011212111122111122221111111211112222122122221112211222111121211211221221121111111111111111111", "positions_angstrom": [[1.491, 1.993, 8.924], [7.208, 1.799, 14.595], [9.067, 2.102, 5.418], [4.073, 4.302, 12.962], [9.126, 8.83, 7.576], [2.445, 6.94, 10.007], [10.117, 4.784, 8.3], [3.852, 3.66, 6.587], [1.049, 8.034, 7.643], [5.983, 7.273, 12.98], [8.272, 7.332, 5.576], [5.706, 0.946, 8.145], [7.276, 2.163, 9.889], [0.387, 10.112, 9.08], [5.2, 6.271, 7.202], [8.322, 10.027, 5.381], [3.523, 3.583, 8.147], [0.63, 1.003, 9.829], [5.785, 2.556, 14.526], [9.283, 6.399, 11.943], [8.325, 8.847, 11.882], [2.605, 4.09, 5.675], [10.39, 8.672, 8.578], [1.313, 0.652, 11.267], [7.464, 5.446, 10.333], [8.49, 2.237, 10.962], [7.34, 10.116, 11.515], [8.861, 5.113, 10.988], [1.323, 4.971, 6.05], [8.034, 4.657, 5.772], [4.728, 7.453, 6.196], [4.507, 6.543, 8.649], [7.152, 0.854, 8.896], [3.943, 8.838, 6.492], [4.562, 8.296, 10.575], [4.949, 4.838, 6.498], [10.026, 4.838, 9.888], [9.481, 3.463, 7.596], [6.614, 1.457, 5.7], [8.233, 0.871, 7.677], [0.058, 4.29, 5.31], [7.329, 10.087, 9.88], [4.577, 1.436, 14.511], [3.674, 7.803, 9.326], [1.112, 4.947, 7.678], [1.286, 8.006, 6.03], [9.776, 1.79, 10.142], [3.749, 2.113, 10.344], [4.82, 10.1, 6.065], [6.773, 6.34, 7.463], [8.72, 3.632, 11.747], [9.837, 7.837, 9.841], [9.26, 3.594, 5.979], [5.319, 1.043, 6.555], [2.764, 2.952, 9.416], [2.116, 4.239, 10.154], [1.236, 9.982, 12.425], [9.29, 6.03, 7.661], [9.034, 8.709, 5.951], [0.013, 8.662, 5.302], [8.076, 6.075, 6.579], [2.578, 8.879, 5.642], [1.52, 6.485, 5.553], [8.101, 0.973, 6.054], [5.906, 10.274, 12.18], [2.41, 5.589, 10.973], [9.64, 7.918, 11.447], [0.507, 8.592, 11.976], [3.565, 8.89, 8.071], [4.25, 2.17, 6.159], [2.818, 9.844, 12.734], [8.224, 0.976, 12.024], [7.353, 6.194, 22.722], [9.514, 7.779, 15.064], [4.641, 6.431, 22.822], [5.177, 9.862, 18.984], [0.263, 10.5, 13.615], [1.809, 10.98, 15.86], [6.078, 6.58, 15.91], [4.757, 2.528, 22.862], [8.665, 1.08, 22.864], [1.507, 5.761, 12.245], [5.823, 5.046, 18.452], [9.507, 6.565, 19.105], [1.002, 4.853, 15.548], [7.422, 8.122, 22.036], [1.858, 4.387, 21.253], [5.719, 8.144, 23.255], [0.438, 4.312, 22.841], [5.667, 3.647, 15.679], [1.773, 0.774, 19.309], [10.75, 9.414, 15.47], [8.263, 4.766, 19.847], [9.421, 9.716, 18.974], [8.667, 2.178, 20.519], [7.669, 3.03, 17.442], [10.015, 9.902, 22.657], [2.775, 4.751, 19.429], [4.44, 6.296, 19.077], [3.272, 6.296, 17.356], [9.051, 3.177, 18.792], [8.481, 8.88, 23.429], [8.768, 7.004, 20.891], [9.631, 5.931, 22.416], [6.148, 2.778, 21.429], [1.155, 1.42, 17.633], [3.171, 2.938, 21.78], [5.351, 6.218, 21.007], [5.454, 7.976, 18.808], [2.786, 5.844, 22.259], [3.435, 0.82, 23.021], [8.94, 9.835, 20.947], [6.843, 4.7, 21.274], [4.397, 9.059, 14.783], [3.973, 10.46, 20.621], [10.868, 3.442, 18.023], [10.714, 7.591, 22.902], [4.63, 9.758, 22.491], [9.915, 6.02, 15.92], [3.803, 10.522, 15.934], [5.088, 4.479, 23.336], [5.949, 0.839, 22.982], [8.476, 4.118, 22.32], [3.424, 9.404, 17.67], [0.622, 6.335, 17.769], [2.014, 4.53, 17.518], [9.035, 10.512, 15.659], [9.842, 2.623, 22.198], [5.367, 10.905, 17.15], [0.663, 1.174, 22.809], [5.441, 3.384, 13.056], [6.856, 4.896, 16.721], [7.285, 0.938, 21.356], [1.83, 8.111, 18.016], [2.652, 2.728, 17.152], [3.334, 8.172, 22.717], [2.144, 1.042, 21.288], [10.839, 8.255, 19.575], [1.75, 7.649, 21.51], [6.255, 9.592, 21.088], [0.759, 2.722, 20.744], [0.445, 5.874, 20.763], [1.292, 9.618, 21.625], [7.16, 10.726, 19.061], [10.938, 9.641, 17.504], [1.72, 4.67, 13.804], [3.848, 1.327, 12.278], [8.292, 5.287, 15.039], [1.738, 8.038, 15.867], [4.043, 5.233, 11.545], [8.778, 5.428, 17.521], [8.828, 0.88, 13.969], [8.567, 8.136, 18.281], [5.818, 6.515, 11.043], [2.84, 7.545, 19.766], [7.343, 6.934, 14.421], [7.471, 0.979, 16.887], [3.668, 5.316, 14.136], [9.554, 1.188, 18.139], [4.028, 7.033, 15.449], [2.852, 3.23, 12.917], [4.702, 8.839, 12.808]]}, "run_times": ["melt and quench of 2 cells with the learned potential PET-MAD, 64 runs (162 atoms): 3,751 to 5,517 s each on 4 vCPUs (AMD EPYC).", "r²SCAN relaxation, 128 runs (162 atoms): 134 to 1,151 s each on 16 vCPUs (AMD EPYC, Intel Xeon).", "HSE06 single point, 4 runs (162 atoms): 426 to 586 s each on 16 vCPUs (AMD EPYC)."]}